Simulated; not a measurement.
{"material": "Hf0.5Zr0.5O2 with Ge on 6.25% of the cation sites, stress-free", "series": ["Hf0.5Zr0.5O2 with 2 X on cation sites, in a cell of 32 formula units, stress-free: the element X changes", "Hf0.5Zr0.5O2 with n Ge on cation sites, in a cell of 32 formula units, stress-free: the number n changes", "Fluorite oxides with 2 Ge on cation sites, in a cell of 32 formula units, stress-free: the host changes"], "method": "Plane-wave PAW DFT in our DFT code, with static nuclei, in a neutral periodic cell of 32 formula units, Hf15Zr15Ge2O64. Structures were searched with the learned potential PET-MAD, which also proposed the steps, and relaxed on r²SCAN+rVV10's forces at the k-point (¼, ¼, ¼). Values in r²SCAN, PBEsol and LDA are each relaxed again in that functional, on its own lattice, and HSE06's are single points on the r²SCAN+rVV10 structures. Energies, gaps and charges are taken on four k-points that include Γ, after a search for lower electronic states, which also tries spin in the main method, and in the others if the gap is narrow. A gap is between the last filled and the first empty level there, a defect's included. The smooth cutoff is centred at 570 eV, or 510 eV in HSE06. The cell's edges are free and its angles held. The polar phase's long axis is a, its polar and spacer layers alternate along b, and its polar axis is c. Space groups are those of the pure oxides. The starting state was tested for a plateau by relaxing its atoms further, towards 0.001 eV/Å, and then its cell if they moved, and any fall of over 0.5 meV per formula unit was kept. The reversed states and any minimum on a route weren't tested so. The cations are in one fixed quasi-random arrangement. Coordinations are Hoppe's effective ones, with their weighted bond lengths. The dopants' and vacancies' sites aren't searched again in the reversed state, so it can differ in energy. Uniform reversal is a climbing elastic band on which the rows of anions along c are held in step, as is the ions' net shift along a and b. The atoms are otherwise free. A barrier is its top over the starting state. That top wasn't tested for a second unstable direction, so a lower way may lie beside it. The polarisation is half the charge that a reversal moves along c, by Berry phases. Those phases, and the images' and the reversed state's energies, are at (¼, ¼, ¼). The steepest slope is the field along c at which the band's own path would run downhill throughout. Nothing is relaxed in a field, so it only estimates the intrinsic coercive field. Real films switch by nuclei and moving walls, at lower fields. The free path holds no atoms, and its barrier depends on the cell's size. It was searched with PET-MAD, on which its way between the saddles rests. The other methods have only the saddle that is highest in the main one.", "known_errors": ["The checks against measurements give mean differences, for r²SCAN+rVV10 unless another method is named. Our marks were set beforehand. A value's is in brackets, and changes between compositions or stresses have to be within 50% of their size, with 80% going the right way.", "The polarisation by the tetragonal route, against spontaneous ones inferred from Y-doped HfO2 films: 12% off on 3 values (mark 20%). This met our marks.", "That polarisation, against √3 times the remanent one of (111) HfO2 films with Ce, Y or Zr: 2.1 times as large on 5 values (mark 20%); the changes are 46% off; 2 of 2 go the right way. This missed our marks. A remanent value counts only the part of a film that is polar and switches.", "The steepest slope of a uniform reversal's energy against its polarisation, on the route where it's least, against the coercive fields along c of (111) HfO2 films with Ce, Y or Zr: 7.7 times as large on 5 values (mark 50%). This missed our marks. Films switch by nuclei and moving walls.", "Barriers have no measured values. Other dopants weren't checked, nor the effects of vacancies or strain.", "VASP's r²SCAN+rVV10 differs by 4% on 22 barriers (of 74 meV per formula unit on average).", "In undoped crystals, on 24 barriers (of 106 meV per formula unit on average), the differences from the RPA are 5% for r²SCAN+rVV10, 7% for r²SCAN, 5% for PBEsol, 9% for LDA and 12% for HSE06.", "The free path is searched twice, the second time harder, and the lower sound one is kept. ", "Our DFT code warns that the Berry phases' mesh is coarse, but 2×2×4 k-points changed 15 polarisations by 0.3% at most.", "Another quasi-random arrangement of the dopants changed 48 uniform barriers by 11% on average, and 37 meV per formula unit at most."], "doubts": ["Some of these results are doubtful; see the notes after them."], "starting_state": {"r²SCAN+rVV10": {"a_b_c_A": [5.278, 5.018, 5.051], "volume_per_cation_site_A3": 33.44, "by_element": {"Ge": {"coordination": 5.5, "bond_A": 1.919, "bader_charge_e": 2.52}, "Hf": {"coordination": 6.5, "bond_A": 2.119, "bader_charge_e": 2.73}, "Zr": {"coordination": 6.6, "bond_A": 2.138, "bader_charge_e": 2.69}, "O": {"coordination": 3.2, "bond_A": 2.11, "bader_charge_e": -1.35}}, "mean_anion_shifts_from_fluorite_A": {"tetragonal_along_a": 0.384, "polar_along_c": 0.24, "antipolar_along_c": 0.269}}, "gap_eV": {"r²SCAN+rVV10": 4.4, "HSE06": 5.55}}, "uniform_reversal": {"by the tetragonal structure": {"motion": "The threefold oxygens go back through their fluorite sites, and the same layers end polar.", "barrier_meV_per_formula_unit": {"r²SCAN+rVV10": 29.9, "r²SCAN": 27.7, "PBEsol": 30.7, "HSE06": 24.7}, "polarisation_uC_per_cm2": {"r²SCAN+rVV10": 44.9, "r²SCAN": 42.0, "PBEsol": 46.1, "LDA": 49.1}, "steepest_slope_as_a_field_there_and_back_MV_per_cm": {"r²SCAN+rVV10": [8.4, 8.3], "r²SCAN": [8.0, 7.6], "PBEsol": [8.5, 8.9], "LDA": [10.0, 9.1]}, "reversed_state's_energy_meV_per_formula_unit": {"r²SCAN+rVV10": 9.8, "r²SCAN": 9.6, "PBEsol": 8.7, "LDA": 9.2}, "r²SCAN+rVV10": {"tetragonal_minimum": "yes", "anions'_mean_travel_against_the_cations_A": 0.485, "effective_charge_of_an_anion_over_that_travel_e": -1.93, "images": {"charge_switched_uC_per_cm2": [0.0, 6.1, 12.1, 19.6, 26.3, 34.2, 43.8, 54.3, 62.9, 70.8, 77.7, 83.9, 89.7], "energy_meV_per_formula_unit": [0.0, 5.2, 15.5, 20.7, 17.5, 8.7, 2.8, 10.7, 24.3, 30.2, 25.4, 15.1, 9.8], "largest_force_left_eV_per_A": 0.04}}, "top": {"r²SCAN+rVV10": {"a_b_c_A": [5.266, 5.054, 5.054], "volume_per_cation_site_A3": 33.62, "by_element": {"Ge": {"coordination": 4.0, "bond_A": 1.817, "bader_charge_e": 2.49}, "Hf": {"coordination": 6.2, "bond_A": 2.114, "bader_charge_e": 2.73}, "Zr": {"coordination": 6.2, "bond_A": 2.126, "bader_charge_e": 2.69}, "O": {"coordination": 3.0, "bond_A": 2.09, "bader_charge_e": -1.35}}, "mean_anion_shifts_from_fluorite_A": {"tetragonal_along_a": 0.353, "polar_along_c": -0.139, "antipolar_along_c": -0.131}}, "gap_eV": {"r²SCAN+rVV10": 4.55, "HSE06": 5.7}}}, "with the layers changing roles": {"motion": "The spacer layers turn polar as the polar ones turn into spacers. Halfway is the Pbcn structure, or the tetragonal one where the antipolar shift vanishes.", "barrier_meV_per_formula_unit": {"r²SCAN+rVV10": 50.9, "r²SCAN": 28.4, "PBEsol": 53.7, "HSE06": 16.7}, "HSE06_along_the_band": {"about": "The r²SCAN+rVV10 top is image 4, where the start is 0. HSE06 was run on each inner image whose r²SCAN+rVV10 energy over the start is positive and exceeds 80% of HSE06's at that top, and its highest counts as its top. Its own path wasn't relaxed.", "energy_by_image_meV_per_formula_unit": {"1": 1.7, "2": 12.1, "3": 16.5, "4": 10.5, "5": 0.7, "6": -5.2, "7": 1.1, "8": 10.5, "9": 16.7, "10": 12.4, "11": 1.6}}, "another_way": "In r²SCAN+rVV10 this band keeps an antipolar shift halfway, as the Pbcn structure does. A second band to the same state, begun by the tetragonal structure, has a barrier of 30.6 meV per formula unit. So this route's other values aren't for the lowest way to that state.", "polarisation_uC_per_cm2": {"r²SCAN+rVV10": 44.2, "r²SCAN": 41.4, "PBEsol": 45.6, "LDA": 48.6}, "steepest_slope_as_a_field_there_and_back_MV_per_cm": {"r²SCAN+rVV10": [10.5, 10.9], "r²SCAN": [7.3, 7.8], "PBEsol": [10.6, 10.9]}, "reversed_state's_energy_meV_per_formula_unit": {"r²SCAN+rVV10": 0.1, "r²SCAN": 0.0, "PBEsol": -0.1, "LDA": 0.0}, "no_field": "In LDA the band takes another way, or is too irregular for one.", "antipolar_shift_near_halfway_A": {"r²SCAN+rVV10": 0.36, "r²SCAN": 0.37, "PBEsol": 0.36, "LDA": 0.01}, "r²SCAN+rVV10": {"anions'_mean_travel_against_the_cations_A": 0.478, "effective_charge_of_an_anion_over_that_travel_e": -1.93, "images": {"charge_switched_uC_per_cm2": [0.0, 9.7, 19.5, 28.4, 36.4, 41.7, 44.9, 47.8, 53.1, 60.7, 69.3, 78.9, 88.4], "energy_meV_per_formula_unit": [0.0, 10.0, 30.6, 46.4, 51.1, 49.3, 48.5, 49.3, 51.1, 46.9, 31.4, 10.4, 0.1], "largest_force_left_eV_per_A": 0.03}}, "top": {"r²SCAN+rVV10": {"a_b_c_A": [5.539, 4.972, 5.125], "volume_per_cation_site_A3": 35.29, "by_element": {"Ge": {"coordination": 5.7, "bond_A": 1.912, "bader_charge_e": 2.56}, "Hf": {"coordination": 5.8, "bond_A": 2.08, "bader_charge_e": 2.73}, "Zr": {"coordination": 5.7, "bond_A": 2.098, "bader_charge_e": 2.7}, "O": {"coordination": 2.8, "bond_A": 2.072, "bader_charge_e": -1.35}}, "mean_anion_shifts_from_fluorite_A": {"tetragonal_along_a": 0.505, "polar_along_c": 0.048, "antipolar_along_c": 0.323}}, "gap_eV": {"r²SCAN+rVV10": 4.7, "HSE06": 5.84}}}, "across the cation planes": {"motion": "The threefold oxygens go on through a plane of cations, by the Pbcm structure. That moves charge the opposite way to the other two routes.", "barrier_meV_per_formula_unit": {"r²SCAN+rVV10": 158.5, "r²SCAN": 176.3, "PBEsol": 157.6, "LDA": 149.8, "HSE06": 196.4}, "polarisation_uC_per_cm2": {"r²SCAN+rVV10": 77.2, "r²SCAN": 79.2, "PBEsol": 76.0, "LDA": 75.1}, "steepest_slope_as_a_field_there_and_back_MV_per_cm": {"r²SCAN+rVV10": [17.8, 18.0], "r²SCAN": [19.0, 19.1], "PBEsol": [17.5, 17.6], "LDA": [17.5, 17.7]}, "reversed_state's_energy_meV_per_formula_unit": {"r²SCAN+rVV10": 0.7, "r²SCAN": 0.1, "PBEsol": 0.5, "LDA": 1.0}, "r²SCAN+rVV10": {"anions'_mean_travel_against_the_cations_A": 0.788, "effective_charge_of_an_anion_over_that_travel_e": -2.04, "images": {"charge_switched_uC_per_cm2": [0.0, 8.8, 19.6, 35.2, 54.9, 76.8, 98.8, 118.3, 134.3, 145.7, 154.3], "energy_meV_per_formula_unit": [0.0, 9.6, 43.4, 92.5, 135.8, 158.5, 135.9, 94.4, 44.6, 9.6, 0.7], "largest_force_left_eV_per_A": 0.03}}, "top": {"r²SCAN+rVV10": {"a_b_c_A": [5.248, 4.964, 4.965], "volume_per_cation_site_A3": 32.34, "by_element": {"Ge": {"coordination": 5.6, "bond_A": 1.943, "bader_charge_e": 2.48}, "Hf": {"coordination": 6.2, "bond_A": 2.115, "bader_charge_e": 2.72}, "Zr": {"coordination": 6.2, "bond_A": 2.128, "bader_charge_e": 2.68}, "O": {"coordination": 3.0, "bond_A": 2.093, "bader_charge_e": -1.34}}, "mean_anion_shifts_from_fluorite_A": {"tetragonal_along_a": 0.365, "polar_along_c": 0.621, "antipolar_along_c": 0.621}}, "gap_eV": {"r²SCAN+rVV10": 4.15, "HSE06": 5.25}}}}, "easiest_uniform_route": {"r²SCAN+rVV10": "by the tetragonal structure or with the layers changing roles (within 2 meV)", "note": "r²SCAN+rVV10 counts the second band with the layers changing roles. The other methods have only the first bands."}, "lowest_free_path_found": {"search": "PET-MAD relaxed 14 paths, towards 3 reversed states. The one that was kept, by its r²SCAN+rVV10 top, began as the route with the layers changing roles, taken as a moving front. It has 2 high summits in PET-MAD, of which r²SCAN+rVV10 refined 2. No path began from the second, lower band with the layers changing roles, which might have led to a lower one.", "barrier_meV_per_formula_unit": {"r²SCAN+rVV10": 15.5, "HSE06": 12.7}, "r²SCAN+rVV10": {"barrier_eV_per_cell": 0.5, "barrier_over_the_lowest_uniform_one": 0.52, "rows_of_oxygen_at_the_top": {"under a fifth of the way": 2, "on their way": 6, "over four fifths of the way": 8}}, "top": {"r²SCAN+rVV10": {"a_b_c_A": [5.241, 5.043, 5.067], "volume_per_cation_site_A3": 33.48, "by_element": {"Ge": {"coordination": 4.1, "bond_A": 1.808, "bader_charge_e": 2.5}, "Hf": {"coordination": 6.3, "bond_A": 2.119, "bader_charge_e": 2.73}, "Zr": {"coordination": 6.3, "bond_A": 2.132, "bader_charge_e": 2.69}, "O": {"coordination": 3.0, "bond_A": 2.093, "bader_charge_e": -1.35}}, "mean_anion_shifts_from_fluorite_A": {"tetragonal_along_a": 0.335, "polar_along_c": -0.111, "antipolar_along_c": 0.111}}, "gap_eV": {"r²SCAN+rVV10": 4.6, "HSE06": 5.77}}}, "changes": {"from": "Hf0.5Zr0.5O2, stress-free", "the barrier to uniform reversal by the tetragonal structure, in meV per formula unit": {"r²SCAN+rVV10": -32.3, "r²SCAN": -33.4, "PBEsol": -28.5, "HSE06": -34.7, "methods_agree_on_the_sign": "yes"}, "the barrier to uniform reversal with the layers changing roles, in meV per formula unit": {"r²SCAN+rVV10": -47.4, "r²SCAN": -41.7, "PBEsol": -43.6, "HSE06": -37.6, "methods_agree_on_the_sign": "yes among these, but there is no value in LDA"}, "the barrier to uniform reversal across the cation planes, in meV per formula unit": {"r²SCAN+rVV10": 10.3, "r²SCAN": 14.5, "PBEsol": 5.2, "LDA": 1.5, "HSE06": 14.9, "methods_agree_on_the_sign": "too close to tell"}, "the barrier on the lowest free path found, in meV per formula unit": {"methods_agree_on_the_sign": "yes among these, but there is no value in r²SCAN, PBEsol and LDA", "note": "The two paths lead to different reversed states, by different routes, which the methods can rank differently."}, "the polarisation that reverses by the tetragonal structure, in μC/cm²": {"r²SCAN+rVV10": -8.9, "r²SCAN": -10.0, "PBEsol": -8.4, "LDA": -7.6, "methods_agree_on_the_sign": "yes"}, "the polarisation that reverses across the cation planes, in μC/cm²": {"r²SCAN+rVV10": 9.9, "r²SCAN": 10.7, "PBEsol": 9.0, "LDA": 8.4, "methods_agree_on_the_sign": "yes"}}, "r²SCAN+rVV10_structure_at_the_top_by_the_tetragonal_structure": {"cell_A": [[10.532, 0.0, 0.0], [0.0, 10.107, 0.0], [0.0, 0.0, 10.108]], "fractional_positions": {"Ge": "0.9997 0.9952 0.0200; 0.2564 0.5023 0.2736", "Hf": "0.9911 0.0096 0.5257; 0.0103 0.2413 0.7801; 0.9862 0.5057 0.5262; 0.0008 0.7520 0.2725; 0.2395 0.2518 0.5227; 0.2319 0.7440 0.5205; 0.5165 0.2461 0.2802; 0.5049 0.2485 0.7758; 0.4931 0.5103 0.0268; 0.4854 0.5010 0.5236; 0.5139 0.7461 0.2751; 0.7593 0.0115 0.7773; 0.7357 0.2480 0.0185; 0.7399 0.2423 0.5261; 0.7392 0.7467 0.0238", "Zr": "0.0067 0.2457 0.2647; 0.9905 0.4987 0.0237; 0.0122 0.7475 0.7799; 0.2612 0.0065 0.2765; 0.2586 0.0021 0.7758; 0.2497 0.2527 0.0320; 0.2547 0.5026 0.7778; 0.2475 0.7445 0.0292; 0.4924 0.0069 0.0253; 0.4861 0.0049 0.5272; 0.5061 0.7450 0.7708; 0.7618 0.9964 0.2714; 0.7606 0.4998 0.2751; 0.7591 0.5090 0.7733; 0.7408 0.7483 0.5293", "O": "0.1610 0.1337 0.1639; 0.1028 0.1308 0.4067; 0.1430 0.1209 0.6563; 0.0981 0.1022 0.9161; 0.0853 0.3557 0.1137; 0.1707 0.3803 0.3664; 0.0799 0.3576 0.6205; 0.1648 0.3478 0.8689; 0.1572 0.6174 0.1740; 0.0833 0.6409 0.4188; 0.1414 0.6187 0.6585; 0.1081 0.6143 0.9115; 0.0821 0.8669 0.1098; 0.1625 0.8635 0.3662; 0.0809 0.8603 0.6208; 0.1747 0.8456 0.8637; 0.4047 0.1464 0.1469; 0.3547 0.1314 0.4024; 0.3912 0.1399 0.6494; 0.3524 0.1338 0.8998; 0.3288 0.4162 0.1355; 0.4177 0.3785 0.3820; 0.3311 0.3951 0.6268; 0.4105 0.3866 0.8862; 0.4065 0.6563 0.1340; 0.3358 0.6159 0.3854; 0.3896 0.6410 0.6367; 0.3561 0.6329 0.8937; 0.3317 0.9051 0.1168; 0.4141 0.8821 0.3757; 0.3276 0.8960 0.6188; 0.4204 0.8936 0.8714; 0.6548 0.1164 0.1451; 0.6055 0.1095 0.3981; 0.6422 0.1143 0.6494; 0.6031 0.1196 0.8960; 0.5832 0.3613 0.1250; 0.6707 0.3523 0.3726; 0.5787 0.3552 0.6215; 0.6613 0.3644 0.8734; 0.6491 0.6134 0.1442; 0.5958 0.6085 0.3943; 0.6403 0.6144 0.6455; 0.6047 0.6182 0.8959; 0.5881 0.8630 0.1261; 0.6670 0.8530 0.3725; 0.5811 0.8572 0.6209; 0.6705 0.8624 0.8735; 0.9158 0.1015 0.1345; 0.8533 0.1399 0.3881; 0.8934 0.1412 0.6431; 0.8500 0.1534 0.8863; 0.8409 0.3691 0.1311; 0.9226 0.3971 0.3701; 0.8251 0.3988 0.6155; 0.9168 0.4000 0.8648; 0.9010 0.6182 0.1529; 0.8447 0.6369 0.3968; 0.8925 0.6390 0.6507; 0.8573 0.6432 0.8989; 0.8393 0.8620 0.1424; 0.9163 0.8961 0.3793; 0.8332 0.8977 0.6281; 0.9225 0.9076 0.8862"}}, "notes_on_the_results": {"doubts": ["In LDA the band with the layers changing roles settled on another way than in r²SCAN+rVV10, so its top (29.6 meV per formula unit) isn't counted as this route's barrier.", "r²SCAN+rVV10 found no saddle near the free path's top, which was only relaxed across PET-MAD's path, and wasn't relaxed in other functionals.", "The free path's top lies at 0.85 eV a cell in PET-MAD and 0.50 in r²SCAN+rVV10, where an atom has moved 0.74 Å from the path. So the search is a poor guide here, and it wasn't tested that this saddle still joins the two states."]}, "run_times": ["tighter r²SCAN+rVV10 relaxations of the phases in our DFT code, 14 runs (96 atoms): 62 to 247 s each on 8 vCPUs (AMD EPYC, Intel Xeon).", "one route's r²SCAN+rVV10 relaxations and elastic bands in our DFT code, with starts and steps from PET-MAD, 3 runs (96 atoms): 874 to 1,263 s each on 4 vCPUs (AMD EPYC).", "a search for paths with PET-MAD, and its r²SCAN+rVV10 saddles in our DFT code (96 atoms): 1,115 s on 8 vCPUs (AMD EPYC).", "a search for paths with PET-MAD, and its r²SCAN+rVV10 saddles in our DFT code (96 atoms): 1,657 s on 16 vCPUs (AMD EPYC).", "r²SCAN+rVV10 single points in our DFT code, with a search for lower electronic states and Bader charges (96 atoms): 1,364 s on 8 vCPUs (AMD EPYC).", "the phases, bands and saddle relaxed again in r²SCAN, in our DFT code, with steps from PET-MAD (96 atoms): 3,134 s on 4 vCPUs (AMD EPYC).", "tighter r²SCAN relaxations of the phases in our DFT code (96 atoms): 262 s on 8 vCPUs (AMD EPYC).", "r²SCAN single points in our DFT code, with a search for lower electronic states (96 atoms): 426 s on 8 vCPUs (AMD EPYC).", "the phases, bands and saddle relaxed again in PBEsol, in our DFT code, with steps from PET-MAD (96 atoms): 1,936 s on 4 vCPUs (AMD EPYC).", "tighter PBEsol relaxations of the phases in our DFT code (96 atoms): 224 s on 8 vCPUs (AMD EPYC).", "PBEsol single points in our DFT code, with a search for lower electronic states (96 atoms): 137 s on 8 vCPUs (AMD EPYC).", "the phases, bands and saddle relaxed again in LDA, in our DFT code, with steps from PET-MAD (96 atoms): 3,459 s on 4 vCPUs (AMD EPYC).", "tighter LDA relaxations of the phases in our DFT code (96 atoms): 164 s on 8 vCPUs (AMD EPYC).", "LDA single points in our DFT code, with a search for lower electronic states (96 atoms): 101 s on 8 vCPUs (AMD EPYC).", "HSE06 single points in our DFT code, with a search for lower electronic states (96 atoms): 69 s on one H200.", "r²SCAN+rVV10 single points in our DFT code, with a search for lower electronic states and Berry phases (96 atoms): 1,641 s on 8 vCPUs (AMD EPYC).", "r²SCAN single points in our DFT code, with a search for lower electronic states and Berry phases (96 atoms): 1,475 s on 8 vCPUs (AMD EPYC).", "PBEsol single points in our DFT code, with a search for lower electronic states and Berry phases (96 atoms): 346 s on 8 vCPUs (AMD EPYC).", "LDA single points in our DFT code, with a search for lower electronic states and Berry phases (96 atoms): 320 s on 8 vCPUs (AMD EPYC).", "r²SCAN+rVV10 single points in our DFT code, with a search for lower electronic states, 2 runs (96 atoms): 182 to 222 s each on 8 vCPUs (AMD EPYC).", "one route's r²SCAN+rVV10 relaxations and elastic bands in our DFT code, with starts and steps from PET-MAD (96 atoms): 656 s on 8 vCPUs (AMD EPYC).", "r²SCAN+rVV10 single points in our DFT code, with a search for lower electronic states (96 atoms): 91 s on 16 vCPUs (AMD EPYC).", "HSE06 single points in our DFT code, with a search for lower electronic states (96 atoms): 87 s on one H100."]}